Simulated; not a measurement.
{"formula": "RhPd15Cu4", "space_group": "P4/mmm", "property": "magnetic ground state among collinear orders", "method": {"name": "r²SCAN", "program": "dft", "known_error": "On metals with no moment on V to Ni or in an f shell in our tests, it told rightly whether a magnet has a net moment or is an antiferromagnet in 4 of 7, gave moments to 7 of 18 that have no magnetic order, and made weak magnets' moments several times too large. Its competing phases and elements may have used any of our builds. Put on one zero, their energies agreed within 0.13 meV per atom in nine of ten, but about one magnetic run in fifty ended in another state."}, "notes": ["The moments are spins alone, and a site's is that within a sphere whose radius is about 0.4 of its atom's shortest bond.", "A label such as Pd1 counts that element's sites, in the structure's order.", "r²SCAN can give a metal moments that are too large, or that the real one lacks, and can choose the wrong order."], "caution": "Some of these results are doubtful; see the notes after them.", "structure": {"cell": {"a": 3.855, "c": 19.204}, "sites": [["Rh", "1a", 0, 0, 0], ["Pd", "1c", 0.5, 0.5, 0], ["Pd", "2e", 0, 0.5, 0.5], ["Pd", "2h", 0.5, 0.5, 0.2021], ["Pd", "2h", 0.5, 0.5, 0.4009], ["Pd", "4i", 0, 0.5, 0.1024], ["Pd", "4i", 0, 0.5, 0.3016], ["Cu", "2g", 0, 0, 0.2025], ["Cu", "2g", 0, 0, 0.4007]], "relaxed_in": "r²SCAN", "starting_structure": "a calculated one from the Alexandria database"}, "values": {"magnetic_order": "ferromagnetic", "kind_of_order_is_decided_in_this_method": false, "net_moment_μB_per_formula_unit": 4.29, "magnetisation_T": 0.18, "site_moments_μB": {"Rh": 1.22, "Pd1": 0.37, "Pd2": 0.08, "Pd3": 0.23, "Pd4": 0.09, "Pd5": 0.36, "Pd6": 0.15}, "spin_polarisation_at_fermi_level_percent": -25, "list_of_orders": [{"order": "spins opposed in none of the Rh–Rh pairs at 3.85 Å and all at 19.20 Å", "energy_meV_per_magnetic_atom": -15.1}, {"order": "parallel spins", "energy_meV_per_magnetic_atom": 0}, {"order": "spins opposed in half of the Rh–Rh pairs at 3.85 Å and all at 19.20 Å (0.9 μB on Rh)", "energy_meV_per_magnetic_atom": 114}, {"order": "spins opposed in all of the Rh–Rh pairs at 3.85 Å and all at 19.20 Å (0.8 μB on Rh)", "energy_meV_per_magnetic_atom": 115}]}, "ground_state": {"method": "r²SCAN", "program": "dft", "energy_above_hull_meV_per_atom": 17}, "notes_on_the_results": {"notes": ["By their coarse meshes of k-points, the list's energies can be several meV off.", "The polarisation is averaged over about 0.1 eV, and is negative since it favours the minority spin.", "The magnetic order is undecided, since the lowest states are too close to rank with confidence. One of them has opposed spins and no net moment, and the values are for another.", "This is the lowest state found from eight collinear starts. The list's distances and energies, per Rh, are from rougher runs with fewer k-points, on the structure relaxed from parallel spins. With the full k-points, and relaxed only where that promised a gain, the best other state lies 0.7 meV per Rh higher. Most of the moment lies outside the spheres of the atoms that count as magnetic, so these energies aren't couplings between those atoms' spins. The list leaves out further states, from +128 up.", "The ground state leaves out spin–orbit coupling, which is strong on Rh, and can change or remove the moments, and with them the order and any gap."]}}